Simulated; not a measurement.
{"fragment": "CH3C(CH2)(CH3)N", "formula": "C4H8N", "face": "tetragonal WSi₂(112)", "about": "Part of a network of reactions for the thermal atomic layer deposition of WSi2 on itself. The slab was cut from the crystal at rev-vdW-DF2's lattice (a = 3.226, c = 7.858 Å), and is 8.4 Å thick, with its lowest 57% of atoms held and Si outermost. In rev-vdW-DF2 it had the lowest surface energy of 19 endings of 9 low-index faces that aren't polar, each in its smallest cell, at chemical potentials midway between those of the film's equilibria with its two neighbouring solids. In rev-vdW-DF2's tests of this slab with Cl, CO and an adatom, a finer k-mesh than the energies' moved an energy of adsorption by up to 0.005 eV (0.3%), a wider cell (where the site was the same) by 0.04 eV (2.4%), and more held layers by 0.09 eV (5.5%), where the percentages are of those energies' mean size. Its outer atoms shift off their symmetric places, in patterns that lie within 0.02 eV a cell of one another. The film is taken to be this form of the crystal, though it may grow in another, or be amorphous.", "method": "Plane-wave PAW DFT. rev-vdW-DF2 made the structures and vibrations, from starts that learned potentials proposed, and r²SCAN+rVV10, optB88-vdW and RPBE are single points on those structures. optB88-vdW is close kin to rev-vdW-DF2, so their agreement shows little, and RPBE has no dispersion, so it binds large fragments too weakly. A star marks what is adsorbed. Each fragment is alone in its cell on a clean face, where a film that grows is crowded and rough. Energies are electronic, with no zero-point energy unless they say so. The slab is W24Si60, with its lowest 48 atoms held, in a cell of 1.24 nm² by 25 Å, with a dipole correction. Its k-mesh is 2×2 shifted for structures and 3×3 for energies, which are extrapolated from a Gaussian smearing of 0.2 eV. Each energy had a search for lower electronic states. rev-vdW-DF2's also tested for a magnet, and the other methods have spin only where it found one. Free molecules and solids were relaxed in rev-vdW-DF2 too, in cells and meshes of their own, and each method has one cutoff for them and the slab. Atoms count as bonded within 1.22 times the sum of their covalent radii plus 0.1 Å, and hollows of different stacking aren't told apart. Wavenumbers are with the slab held still, so by the reduced mass the stretch of a bond to one of its atoms is too low, by up to about half where that atom is much the lighter.", "search": "The learned potential PET-MAD relaxed 112 starts, which were made by docking it at random sites. It then tried 96 changes to the lowest. Another learned potential relaxed 144 more starts. DFT relaxed 5 of the proposed structures.", "known_errors": ["Against 9 binding energies of H, O and small molecules on Ru, Rh and Ir, derived from measurements, the mean absolute error was 0.33 eV (29% of the mean size) in rev-vdW-DF2, 0.49 (43%) in r²SCAN+rVV10, 0.33 (29%) in optB88-vdW and 0.29 (25%) in RPBE. In rev-vdW-DF2, all of them were too strong. RPBE's error is mostly that of NH₃ and two alkanes, which it binds too weakly or not at all. In rev-vdW-DF2, 7 differences between them of over 0.2 eV (0.61 on average) were 25% off, and 100% had the right sign. So rev-vdW-DF2 missed our pass mark (0.2 eV and 25%, with differences under 50% off and 85% right in sign). Trends between faces are barely tested. No measured case had a halogen, a precursor or a large ligand, or was on Mo or a compound.", "A random 75 early fragments were searched again, about three times as hard and from another seed. In rev-vdW-DF2 that found a state over 0.1 eV lower (3% of a mean formation energy) in 6 of them, by at most 0.8 eV. The larger ones among them had had about 50 to 65 starts on PET-MAD, where later ones have 112."], "first_starts_that_became_something_else_on_PET-MAD": {"cyclo[C(CH3)2CH2N]*": 23, "CH3C(CH3)NCH2*": 5, "CH3C(CH2)NCH3*": 5}, "formation_energy_eV": {"reaction": "4 CH4(g) + NH3(g) → CH3C(CH2)(CH3)N* + 5.5 H2(g)", "rev-vdW-DF2": 1.79, "r²SCAN+rVV10": 2.11, "optB88-vdW": 1.7, "RPBE": 3.66, "range": "1.96 eV, 85% of their mean size (0.41 eV without RPBE)", "signs": "agree"}, "in_rev-vdW-DF2": {"bonded": "C to 1 Si; N to 2 Si and 1 W", "bonds_to_the_slab_Å": {"C1–Si(s)": [1.94], "N13–Si(s)": [1.83, 1.88], "N13–W(s)": [2.22]}, "own_bonds_Å": {"C1–C4": 1.55, "C4–C5": 1.53, "C4–C9": 1.53, "C4–N13": 1.54}, "bader_charge_e": -1.97, "bader_charges_e": {"C1": -0.61, "C4": 0.3, "C5": 0.01, "C9": 0.02, "N13": -1.72}, "work_function_eV": {"clean": 4.63, "with_it": 4.02}, "d_band_centre_of_the_bonded_atoms_when_clean_eV": -0.31, "largest_move_of_a_slab_atom_Å": 0.73, "poses_and_their_eV_above_it_on_the_structures_mesh": [["C to 1 Si; N to 2 Si and 1 W", 0.0], ["C to 1 Si; N to 2 Si and 1 W", 0.03], ["C to 1 Si; N to 2 Si", 0.22], ["C to 1 Si; N to 2 Si and 1 W", 0.23], ["C to 1 Si (×2); N to 1 Si and 1 W", 0.83]], "structure_Å": "C1 0.00 0.00 1.79; H2 -0.02 -0.69 2.65; H3 -0.92 0.60 1.85; C4 1.25 0.92 1.90; C5 2.39 0.11 2.52; H6 3.32 0.70 2.59; H7 2.11 -0.19 3.54; H8 2.60 -0.81 1.94; C9 0.94 2.14 2.78; H10 0.67 1.82 3.79; H11 0.11 2.72 2.36; H12 1.83 2.79 2.85; N13 1.69 1.45 0.53; Si(s) -0.12 -0.94 0.10; W(s) 1.72 0.14 -1.26; Si(s) 0.77 2.70 -0.46; Si(s) 3.50 1.63 0.03"}, "run_times": ["a search for a fragment's poses with the learned potential PET-MAD (97 atoms): 820 s on 16 vCPUs (Intel Xeon).", "relaxations with a learned potential, and not DFT (97 atoms): 14 s on one shared H100.", "rev-vdW-DF2 relaxation of a slab, 6 runs (84 to 97 atoms): 26 to 364 s each on 16 vCPUs (AMD EPYC, Intel Xeon).", "rev-vdW-DF2 single point on a slab, with a search for lower electronic states, 3 runs (84 to 97 atoms): 16 to 209 s each on 16 vCPUs (AMD EPYC).", "r²SCAN+rVV10 single point on a slab, with a search for lower electronic states, 2 runs (84 to 97 atoms): 82 to 135 s each on 16 vCPUs (AMD EPYC).", "optB88-vdW single point on a slab, with a search for lower electronic states, 2 runs (84 to 97 atoms): 29 to 65 s each on 16 vCPUs (AMD EPYC, Intel Xeon).", "RPBE single point on a slab, with a search for lower electronic states, 2 runs (84 to 97 atoms): 19 to 30 s each on 16 vCPUs (AMD EPYC).", "rev-vdW-DF2 force constants of an adsorbate by finite differences in the DFT code, 3 runs (97 atoms): 303 to 1,183 s each on 16 vCPUs (AMD EPYC, Intel Xeon)."]}